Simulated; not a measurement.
{"formula": "MnS2O6F2", "space_group": "P-3", "property": "band gap and magnetic moments under pressure", "method": {"name": "r²SCAN+U+rVV10 (U = 1.7 eV on Mn), from cells of slightly less and more volume with the shape and atoms relaxed, at 0 K", "program": "dft", "known_error": "In our tests of r²SCAN on nine mostly stiff crystals without moments, the gap's dE/d ln V was on average 1.0 eV from the measured one and its dE/dP 7 meV per GPa, though a soft crystal's error per GPa can be many times that, and those tests say nothing of a magnet's slopes."}, "notes": ["Its molecules, chains or layers are only weakly bound to one another, so the modulus, and any slope per GPa, is rough.", "The remaining notes are on the crystal's structure and ground state.", "In our tests on oxides of divalent Mn or Ni, the gap in r²SCAN with a U was mostly too narrow, by up to 1.8 eV.", "r²SCAN+U+rVV10 can choose the wrong magnetic order, or give one to a crystal that really has none."], "caution": "Some of these results are doubtful; see the notes after them.", "structure": {"cell": {"a": 5.104, "c": 6.683}, "sites": [["Mn", "1a", 0, 0, 0], ["S", "2d", "1/3", "2/3", 0.2391], ["O", "6g", 0.0769, 0.3755, 0.188], ["F", "2d", "1/3", "2/3", 0.4723]], "relaxed_in": "r²SCAN+U+rVV10 (U = 1.7 eV on Mn)", "starting_structure": "a guess, made by putting other elements into another crystal's structure, and relaxing or resizing it with learned potentials"}, "values": {"gap_slope_with_pressure_meV_per_GPa": -44.0, "gap_slope_with_log_volume_eV": 0.89, "least_direct_gap_slope_with_log_volume_eV": 0.82, "log_moment_slope_with_log_volume": 0.0, "hydrostatic_bulk_modulus_GPa": 20.2}, "ground_state": {"method": "r²SCAN+U+rVV10", "program": "dft", "energy_above_hull_meV_per_atom": 0, "band_gap_eV": 5.17, "magnetic_order": "antiferromagnetic"}, "notes_on_the_results": {"notes": ["With 2% less and more volume (steps of 0.02 in ln V), and the shape and atoms relaxed, in the same magnetic order, the pressure changes by +0.46 and −0.35 GPa, which is a bulk modulus of 20.2 GPa. Each 1% of volume changes a by 0.31% and c by 0.39%.", "The r²SCAN+U+rVV10 gap changes by −18 meV when squeezed and by +17 meV when stretched, so dE/d ln V is 0.89 eV and dE/dP is −44.0 meV per GPa.", "The least direct gap changes by −18 meV when squeezed and by +15 meV when stretched, so its dE/d ln V is 0.82 eV and its dE/dP is −40.6 meV per GPa.", "The integral of the spin density's size, which is 0.45 μB per atom, changes by −0.01% when squeezed and by +0.01% when stretched, so d ln m/d ln V is 0.00.", "A slope of under 1 eV in the volume is within the method's error, so even its sign is unsure."]}, "run_times": {"this_property": ["r²SCAN+U+rVV10 relaxation in a fixed cell, 11 runs (22 atoms, 150 k-points, spin-polarised): from 27 s (1 step) to 60 s (5 steps) on 16 vCPUs (AMD EPYC), summing to 8.0 min.", "r²SCAN+U+rVV10 single point with band energies, 3 runs (22 atoms, 150 k-points, bands at 83 k-points, spin-polarised): 27 to 32 s each on 16 vCPUs (AMD EPYC), summing to 87 s.", "Together these used 2.5 vCPU-hours."]}}